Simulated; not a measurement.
{"formula": "CsKPaCl6", "space_group": "P-31c", "property": "Bader charges", "method": {"name": "r²SCAN+rVV10, with Bader's analysis of the density", "program": "our DFT code", "known_error": "In our tests on over 100 crystals, our DFT code's and VASP's mean charges of an element differed by 0.01 e in the median, and by about 0.3 e at most, in perchlorates, where our DFT code's match a calculation with all the electrons."}, "notes": ["A Bader charge is not an oxidation state: in a salt it's usually smaller, and in an alloy it also counts how the atoms share the space.", "Our own script averages the atoms' charges, and gives any maximum of the density on a bond between two like atoms of a non-metal or metalloid to those atoms.", "The values leave out spin–orbit coupling.", "The remaining notes are on the crystal's structure and ground state.", "Few compounds of Pa have been made, so a missing competing phase is likelier than usual.", "A partly filled 5f shell has several states in r²SCAN, and a calculation can end in one that is up to 0.1 eV per atom above the lowest, with another gap and another ranking of the magnetic orders.", "r²SCAN puts the filled 5f levels of protactinium too high and the empty ones too low, so the real gap may be much wider than r²SCAN's, as it was by 1.5 to 2 eV in our tests of three dioxides.", "With spin–orbit coupling a gap in r²SCAN+rVV10 is usually too narrow, so it needn't be nearer the real one than the gap without.", "r²SCAN+rVV10 can choose the wrong magnetic order, or give one to a crystal that really has none."], "caution": "The crystal's structure or ground state is in some doubt; see the notes after the results.", "values": {"mean_charges_e": {"Cs": 0.89, "K": 0.89, "Pa": 2.49, "Cl": -0.71}, "mean_basin_volumes_Å3": {"Cs": 40.6, "K": 22.1, "Pa": 19.6, "Cl": 35.2}}, "structure": {"cell": {"a": 8.189, "c": 10.741}, "sites": [["Cs", "2c", "1/3", "2/3", 0.25], ["K", "2b", 0, 0, 0], ["Pa", "2d", "2/3", "1/3", 0.25], ["Cl", "12i", 0.0765, 0.3901, 0.6107]], "relaxed_in": "r²SCAN+rVV10", "starting_structure": "a calculated one from the Alexandria database"}, "ground_state": {"method": "r²SCAN+rVV10", "program": "our DFT code", "energy_above_hull_meV_per_atom": 53, "magnetic_order": "ferromagnetic", "kind_of_order_is_decided_in_this_method": false}, "notes_on_the_results": {"notes": ["The basins leave out 6% of the cell, where the density is under 0.001 electrons per bohr³.", "The remaining notes are on the crystal's structure and ground state.", "The ground state's moments on protactinium are the spins alone, without the orbital moments that spin–orbit coupling brings. The real moments on protactinium, and their order, may be quite different, or they may vanish.", "The magnetic order is undecided, since the lowest states are too close to rank with confidence. The spins lie 7.2 Å or more apart and hardly couple, so they would be paramagnetic at all but the lowest temperatures."]}, "run_times": {"this_property": ["Our DFT code, r²SCAN+rVV10 single point with Bader charges (18 atoms, 81 k-points, spin-polarised): 36 s on 16 vCPUs (AMD EPYC)."]}}